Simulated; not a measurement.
{"formula": "C3H6BiN9O", "space_group": "P2_1/c", "property": "Bader charges", "method": {"name": "r²SCAN+rVV10, with Bader's analysis of the density", "program": "our DFT code", "known_error": "In our tests on over 100 crystals, our DFT code's and VASP's mean charges of an element differed by 0.01 e in the median, and by about 0.3 e at most, in perchlorates, where our DFT code's match a calculation with all the electrons."}, "notes": ["Sites are numbered by element in the order of the structure's list, and are given only where an element's atoms differ by 0.05 e or more.", "A Bader charge is not an oxidation state: in a salt it's usually smaller, and in an alloy it also counts how the atoms share the space.", "Our own script averages the atoms' charges, and gives any maximum of the density on a bond between two like atoms of a non-metal or metalloid to those atoms.", "The values leave out spin–orbit coupling.", "The remaining notes are on the crystal's structure and ground state.", "r²SCAN makes azides too stable beside N₂. So an azide can seem stable though the real one would release energy by giving off N₂.", "The gap in r²SCAN+rVV10 is typically 20 to 30% too narrow, by our tests.", "With spin–orbit coupling a gap in r²SCAN+rVV10 is usually too narrow, so it needn't be nearer the real one than the gap without."], "caution": "The crystal's structure or ground state is in some doubt; see the notes after the results.", "structure": {"cell": {"a": 12.708, "b": 11.31, "c": 6.216, "beta": 90.63}, "sites": [["Bi", "4e", 0.1068, 0.1299, 0.3677], ["C", "4e", 0.3448, 0.5466, 0.8868], ["C", "4e", 0.3808, 0.5428, 0.66], ["C", "4e", 0.3943, 0.6349, 0.0354], ["O", "4e", 0.2768, 0.0204, 0.4548], ["N", "4e", 0.0019, 0.2319, 0.068], ["N", "4e", 0.0615, 0.5068, 0.181], ["N", "4e", 0.088, 0.7425, 0.8874], ["N", "4e", 0.1065, 0.4982, 0.3493], ["N", "4e", 0.1516, 0.0083, 0.0111], ["N", "4e", 0.1728, 0.7217, 0.8422], ["N", "4e", 0.209, 0.2295, 0.6627], ["N", "4e", 0.2981, 0.2098, 0.7219], ["N", "4e", 0.3824, 0.1922, 0.779], ["H", "4e", 0.3319, 0.6069, 0.572], ["H", "4e", 0.3394, 0.6588, 0.1615], ["H", "4e", 0.3673, 0.0436, 0.0875], ["H", "4e", 0.4224, 0.7123, 0.9489], ["H", "4e", 0.4624, 0.5713, 0.6469], ["H", "4e", 0.464, 0.5941, 0.1096]], "relaxed_in": "r²SCAN+rVV10", "starting_structure": "a measured one from the Crystallography Open Database"}, "values": {"mean_charges_e": {"Bi": 1.98, "C": 0.29, "O": -1.24, "N": -0.23, "H": 0.07}, "charges_of_unlike_sites_e": {"C1": 0.99, "C2": -0.08, "C3": -0.05, "N1": -0.47, "N2": -0.38, "N3": -0.21, "N4": -0.2, "N5": -0.13, "N6": 0.02, "N7": -0.46, "N8": -0.2, "N9": -0.01}, "mean_basin_volumes_Å3": {"Bi": 17.6, "C": 9.2, "O": 16.1, "N": 13.5, "H": 6.6}}, "ground_state": {"method": "r²SCAN+rVV10", "program": "our DFT code", "energy_above_hull_meV_per_atom": 388, "magnetic_order": "none"}, "notes_on_the_results": {"notes": ["The remaining notes are on the crystal's structure and ground state.", "The ground state's band edges weren't searched for again with spin–orbit coupling, so its gap with that may be too wide."]}, "run_times": {"this_property": ["Our DFT code, r²SCAN+rVV10 single point with Bader charges (80 atoms, 54 k-points): 57 s on 16 vCPUs (AMD EPYC)."]}}